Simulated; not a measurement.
{"formula": "Y6Ge3SeS2", "space_group": "C2/m", "property": "vacancy", "of": {"defect": "Y vacancy", "site": ["Y", "4i", 0.1703, 0, 0.5819], "charge": 0}, "method": {"name": "r²SCAN supercell, relaxed in a fixed cell", "program": "dft", "known_error": "In 25 pure metals the vacancy's energy was 0.3 eV from the measured one on average and up to 1.1 eV off; no alloy or metallic compound was checked, and of magnetic compounds only two oxides, whose O vacancies were 0.3 and 0.9 eV too high."}, "notes": ["It is in a supercell of 48 atoms that repeats every 10.8 Å.", "Its cell was run without spin, so no moment was looked for.", "In the compound the chemical potential of Y is at most its element's, and wherever it is lower, the vacancy costs less by as much.", "An element's sites are numbered in the order in which the structure lists them."], "values": {"formation_energy_with_its_atom_put_in_its_element_eV": 4.43, "the_same_with_no_atom_moved_eV": 5.17, "element_as": "hcp Y (space group P6_3/mmc, ferromagnetic in r²SCAN, unlike the real metal; the moments lower that metal by about 40 meV per Y atom)", "change_of_net_moment_muB": null}, "structure": {"cell": {"a": 17.829, "b": 4.079, "c": 8.185, "beta": 103.49}, "sites": [["Y", "4i", 0.1659, 0, 0.0858], ["Y", "4i", 0.1703, 0, 0.5819], ["Y", "4i", 0.5005, 0, 0.2414], ["Ge", "2a", 0, 0, 0], ["Ge", "4i", 0.334, 0, 0.6677], ["Se", "2c", 0, 0, 0.5], ["S", "4i", 0.3327, 0, 0.1659]], "relaxed_in": "r²SCAN", "starting_structure": "a calculated one from the Alexandria database"}, "ground_state": {"method": "r²SCAN", "program": "dft", "energy_above_hull_meV_per_atom": 34, "magnetic_order": "none"}, "notes_on_the_results": {"notes": ["Of the sites that DFT relaxed, the cheapest is Y2.", "Relaxing moves the nearest atoms: 3 Ge by 0.19 to 1.40 Å inwards; 2 S by 0.23 Å outwards; 1 Se by 0.04 Å outwards. The distances that shorten by 0.4 Å or more, to under 3.6 Å, are 2 Ge–Ge from 4.10 to 2.55 Å and 1 Ge–Y from 5.00 to 3.49 Å.", "A learned potential (PET-OMat) gave DFT its first guesses. It also pushed the atoms around this vacancy to look for other minima, and the lowest that it reached in that way led DFT to the same energy as another starting structure. From the undistorted crystal, DFT reached the same energy. Also relaxed: Y3 from a pushed guess, 0.09 eV higher (its largest move is Ge's 1.68 Å and its shortest new contact is Ge–Ge at 2.58 Å); Y1 from a pushed guess, 0.10 eV higher (its largest move is Ge's 1.64 Å and its shortest new contact is Ge–Ge at 2.58 Å); Y1 from its first guess, 0.12 eV higher (its largest move is Ge's 1.42 Å and its shortest new contact is Ge–Ge at 2.68 Å); Y3 from its first guess, 0.22 eV higher. Part of that comparison is only on the relaxation's coarser k-points."]}, "run_times": {"this_property": ["The learned potential PET-OMat, relaxations of a supercell with a vacancy (47 atoms, 3 defect positions): 55 s on 16 vCPUs (AMD EPYC).", "r²SCAN relaxation in a fixed cell, 10 runs (18 k-points): from 40 s (47 atoms, 6 steps) to 2.0 min (47 atoms, 13 steps) on 16 vCPUs (AMD EPYC), summing to 13 min.", "r²SCAN single point, 8 runs: from 20 s (47 atoms, 18 k-points) to 3.4 min (47 atoms, 144 k-points) on 16 vCPUs (AMD EPYC), summing to 15 min.", "r²SCAN single point (12 atoms, 72 k-points): 18 s on 4 vCPUs (AMD EPYC).", "Together these used 7.6 vCPU-hours.", "Its runs, timed or not, include those on the perfect crystal, but not any shared ones behind its element's energy."]}}